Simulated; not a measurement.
{"what": "The passage of one B atom through monolayer h-BN with no defect.", "series": ["Non-metal atoms through monolayer h-BN with no defect (the atom changes)", "B atoms through openings in monolayer h-BN (the opening changes)", "B atoms through sheets with no defect (the sheet changes)"], "method": "Plane-wave PAW DFT in VASP 6.6.1, with Gaussian smearing of 0.01 eV, and a correction of the energy for the cell's dipole. Structures, and every value that names no other method, are from r²SCAN+rVV10 on Γ alone, at its own lattice constant. Structures, paths and vibrations are on quicker settings (450 eV, coarser grids and softer datasets), and the values under energies are single points at 500 eV. At each minimum and top the next lower total moment was tried too. So was the next higher, if the free guest and the empty sheet have that much, if moments were opposed, or if the gap for turning a spin was under 1.2 eV. Where a low-lying state had two or more unpaired electrons on separate atoms, one start with those opposed was tried as well. The values of HSE06+D3(BJ), rev-vdW-DF2, RPBE+D3(0) are single points at those structures, from r²SCAN+rVV10's lowest spin state and any of another total within 0.4 eV, and not their own minima or saddles. D3 is added by the library dftd3, with no three-body term. The periodic cell is neutral, with one guest, and the sheet free-standing, with no substrate or field. Spin is collinear, with no spin–orbit coupling. Energies are static, with no zero-point or thermal terms, except where they say so.", "search": "The learned potential PET-MAD-S 1.6 proposed the structures: it dropped the atom on up to ten spots of each face (or of one, where they're alike) and put it at 16 random places in the sheet, all within 2.3 Å of the cell's middle, and relaxed 3 ways through, of which 1 had its minima relaxed in DFT. The minima and tops given here were then relaxed in r²SCAN+rVV10, with every atom free and the cell fixed, by our own optimiser. A hop's images were roughly relaxed across it, each with a spring to its proposed place, and its saddle was then converged with no spring. A saddle's order was tested only in the guest's own vibrations. The atom was also dropped on any of the usual sites that those lacked in r²SCAN+rVV10 itself, and straight over the potential's best landing if that lay within the sheet and no other drop had reached it. The path is the lowest over all those hops, which may be joined through copies by symmetry. Hops that looked far lower than the highest weren't climbed. No path was tried on which the atom stays behind in place of one of the sheet's, or carries one away, so a lower route may exist.", "lab_check": "This kind missed its only measured barrier: r²SCAN+rVV10 gives 4.2 eV for H through flat graphene, four times the 1.0 eV that one lab infers for it (Sun et al., arXiv:1912.09220), perhaps of another process. H's binding to graphene is within 3% of a value inferred from its lifetime on graphite, and Si's bond in graphene's vacancy within 4% of its imaged length. Six of seven observed sites or moments are right. The exception is H on h-BN, which is seen on B in a thin film, and here rests unbonded. Nothing is checked for the chalcogenides, or for a barrier at a defect.", "known_errors": "The search can miss a lower path or minimum. Two random cases that were searched again, harder and from another seed, gave the same within 1 meV, which is too few to say how often. The cell's size is still untested for atoms. The other functionals are at the main one's lattice constant, so part of their spread is strain. In graphene and h-BN, RPBE gains about 0.8 eV for each Å by which the sheet's bonds lengthen in all, which can be most of a low barrier, and rev-vdW-DF2 a third of that. ", "definitions": "A minimum counts if the guest has pulled none of the sheet's atoms from its place, or else only where no other was found. A landing is the lowest such one that an atom dropped from that side relaxed into, which can lie within the sheet, or any lower one on the paths at over 0.5 Å from the middle on that side, if the way from there has the same top. A barrier is the path's top over that landing, so it leaves out the energy to get away again afterwards. The binding energy is the free atom's and the empty sheet's, less that of the deepest minimum that counts, which needn't lie on the path. A height is over the sheet's middle plane, as that lies about the atom. ", "empty_sheet": {"cell": "B36N36", "lattice_constant_A": 2.498, "faces_are_alike": true, "widest_straight_channel_radius_to_the_nuclei_A": 1.44, "buckling_A": 0.01, "cell_moment_muB": 0, "gap_between_the_cells_levels_at_Γ_eV": {"r²SCAN+rVV10": 5.18, "HSE06+D3(BJ)": 5.65}}, "free_atom_moment_muB": {"r²SCAN+rVV10": 1.0, "HSE06+D3(BJ)": 1.0, "rev-vdW-DF2": 1.0, "RPBE+D3(0)": 1.0}, "outcome": "In r²SCAN+rVV10 the top lies 1.3 eV over the free atom, so a landed atom leaves the sheet more easily than it passes, unless leaving has as high a barrier, which wasn't calculated. The guest is one of the sheet's own elements, so it can fill an empty site, or change places with one of the sheet's atoms. Only its own passage was searched, and such an exchange may be far easier, so no rate is given.", "energies": {"barrier_from_above_eV": {"r²SCAN+rVV10": 1.89, "HSE06+D3(BJ)": 2.05, "rev-vdW-DF2": 1.73, "RPBE+D3(0)": 1.59}, "binding_energy_eV": {"r²SCAN+rVV10": 0.63, "HSE06+D3(BJ)": 0.59, "rev-vdW-DF2": 0.66, "RPBE+D3(0)": 0.57}, "top_over_the_free_atom_eV": {"r²SCAN+rVV10": 1.26, "HSE06+D3(BJ)": 1.45, "rev-vdW-DF2": 1.07, "RPBE+D3(0)": 1.02}}, "agreement": {"barrier_from_above": "The 4 functionals span 0.46 eV (24% of r²SCAN+rVV10's value), and agree on the sign.", "binding_energy": "The 4 functionals span 0.090 eV (14% of r²SCAN+rVV10's value), and agree on the sign.", "top_over_the_free_atom": "The 4 functionals span 0.43 eV (34% of r²SCAN+rVV10's value), and agree on the sign."}, "the_guest's_vibrations_per_cm": {"about": "Harmonic, and negative where imaginary. The sheet is held still, so the top's lowest, which is taken as the one along the path, can be real. Those under about 100, or 200 for H, are within the noise.", "at_the_landing_from_above": [206, 353, 507], "at_the_top": [264, 491, 1343]}, "what_zero_point_energy_would_add_to_the_barrier_eV": 0.05, "landing_from_above": {"height_A": 1.65, "nearest_neighbours_A": {"N": [1.6], "B": [1.79]}, "moment_in_the_guest's_paw_sphere_muB": 0.31, "guest_bader_charge_e": 0.33, "largest_move_of_a_sheet_atom_A": 0.54, "cell_moment_muB": {"r²SCAN+rVV10": 1.0, "HSE06+D3(BJ)": 1.0, "rev-vdW-DF2": 1.0, "RPBE+D3(0)": 1.0}, "gap_between_the_cells_levels_at_Γ_eV": {"r²SCAN+rVV10": 1.77, "HSE06+D3(BJ)": 2.51}}, "top_of_the_path": {"height_A": 0.93, "nearest_neighbours_A": {"N": [1.32], "B": [1.57]}, "moment_in_the_guest's_paw_sphere_muB": 0.09, "guest_bader_charge_e": 0.49, "largest_move_of_a_sheet_atom_A": 1.98, "sheet_bonds_opened": ["B–N from 1.44 to 2.82 Å"], "cell_moment_muB": {"r²SCAN+rVV10": 1.0, "HSE06+D3(BJ)": 1.0, "rev-vdW-DF2": 1.0, "RPBE+D3(0)": 1.0}, "gap_between_the_cells_levels_at_Γ_eV": {"r²SCAN+rVV10": 1.18, "HSE06+D3(BJ)": 1.68}, "energy_of_deforming_the_sheet_alone_eV": 8.76}, "path": {"about": "From above to below, in r²SCAN+rVV10 on the quicker settings. Energies count from the landing from above, and the images' include the smearing's entropy. Images are only roughly relaxed, on springs, and can lie a few per cent over a saddle. Of two humps in a hop that mirror each other only one was climbed.", "steps": [{"minimum_eV": 0.0, "height_A": 1.65, "nearest_neighbours_A": {"N": [1.6], "B": [1.79]}}, {"hop": "climbed", "top_eV": 1.9, "images_height_A": [1.65, 1.69, 1.57, 1.5, 1.42, 1.21, 0.96, 0.93, 0.62, 0.4, 0.09, -0.22, -0.46, -0.7, -0.84, -1.07, -1.29, -1.44, -1.57, -1.57, -1.65], "images_eV": [0.0, 0.06, 0.18, 0.27, 0.5, 0.97, 1.48, 1.9, 1.77, 1.01, 1.19, 1.52, 1.69, 1.74, 1.44, 1.05, 0.66, 0.29, 0.17, 0.07, 0.0], "images_cell_moment_muB": [1.0, 1.0, 1.0, 1.0, 1.0, 1.0, 1.0, 1.0, 1.0, 1.0, 1.0, 1.0, 1.0, 1.0, 1.0, 1.0, 1.0, 1.0, 1.0, 1.0, 1.0], "its_dips_relaxed": [{"minimum_eV": 0.63, "height_A": 0.66, "nearest_neighbours_A": {"N": [1.35], "B": [1.68, 1.68]}}]}, {"minimum_eV": 0.0, "height_A": -1.65, "nearest_neighbours_A": {"N": [1.6], "B": [1.79]}}]}, "structures": {"about": "Cartesian positions in Å, from r²SCAN+rVV10, of the guest and then of 24 of the sheet's atoms about its way.", "cell": [[14.99, 0.0, 0.0], [-7.495, 12.982, 0.0], [0.0, 0.0, 14.0]], "empty": ["B 0.00 1.44 0.00", "N 1.25 0.72 0.00", "B -1.25 3.61 0.00", "N 0.00 2.88 0.00", "B 2.50 -2.88 0.00", "B 1.25 -0.72 0.00", "N 2.50 -1.44 0.00", "B 2.50 1.44 0.00", "N 3.75 0.72 0.00", "B 1.25 3.61 0.00", "N 2.50 2.88 0.00", "B 3.75 -0.72 0.00", "N -3.75 0.72 0.00", "B -2.50 -2.88 0.00", "N -1.25 -3.61 0.00", "B -3.75 -0.72 0.00", "N -2.50 -1.44 0.00", "B -2.50 1.44 0.00", "N -1.25 0.72 0.00", "N -2.50 2.88 0.00", "B 0.00 -2.88 0.00", "N 1.25 -3.61 0.00", "B -1.25 -0.72 0.00", "N 0.00 -1.44 0.00"], "landing_from_above": ["B -1.25 0.31 1.94", "B 0.03 1.47 0.17", "N 1.25 0.72 0.15", "B -1.25 3.62 0.02", "N 0.00 2.89 0.04", "B 2.50 -2.89 -0.03", "B 1.25 -0.74 0.13", "N 2.50 -1.44 0.01", "B 2.50 1.44 0.05", "N 3.75 0.72 0.00", "B 1.26 3.61 -0.01", "N 2.50 2.88 0.00", "B 3.75 -0.72 -0.02", "N -3.75 0.72 0.14", "B -2.50 -2.89 0.09", "N -1.25 -3.61 0.09", "B -3.74 -0.74 0.13", "N -2.51 -1.46 0.21", "B -2.53 1.47 0.17", "N -1.25 0.76 0.40", "N -2.50 2.89 0.04", "B 0.00 -2.89 0.09", "N 1.25 -3.61 -0.01", "B -1.25 -0.80 0.54", "N 0.02 -1.46 0.21"], "top_of_the_path": ["B -1.16 0.25 1.44", "B -0.01 1.52 0.59", "N 1.20 0.69 0.46", "B -1.26 3.64 0.07", "N -0.02 2.89 0.17", "B 2.50 -2.89 -0.18", "B 1.25 -0.76 0.17", "N 2.50 -1.45 0.01", "B 2.47 1.42 0.27", "N 3.73 0.71 0.17", "B 1.24 3.60 0.05", "N 2.48 2.87 0.15", "B 3.75 -0.74 0.07", "N -3.71 0.75 0.54", "B -2.50 -2.92 -0.12", "N -1.25 -3.63 -0.26", "B -3.71 -0.72 0.31", "N -2.50 -1.50 0.14", "B -2.56 1.65 0.79", "N -1.42 1.49 1.81", "N -2.52 2.93 0.16", "B 0.02 -2.94 -0.22", "N 1.27 -3.64 -0.31", "B -1.19 -0.96 0.44", "N 0.05 -1.53 0.01"]}, "run_times": ["r²SCAN+rVV10 relaxations of the perfect sheet's unit in VASP, at eight lattice constants (2 atoms): 412 s on 8 vCPUs (AMD EPYC).", "r²SCAN+rVV10 relaxation in VASP, with any trials of other spin states, 9 runs (72 to 73 atoms): 275 to 7,663 s each on 16 vCPUs (AMD EPYC).", "a search for resting places and paths, by the learned potential PET-MAD-S 1.6 (73 atoms): 261 s on 8 vCPUs (Intel Xeon).", "r²SCAN+rVV10 relaxation of one image across its path, in VASP, 42 runs (73 atoms): 526 to 3,271 s each on 16 vCPUs (AMD EPYC, Intel Xeon).", "r²SCAN+rVV10 search for a saddle in VASP, which didn't settle, 2 runs (73 atoms): 6,065 to 6,740 s each on 16 vCPUs (Intel Xeon).", "r²SCAN+rVV10 search for a saddle in VASP, with the guest's vibrations and any trials of other spin states there, 2 runs (73 atoms): 4,744 to 7,000 s each on 16 vCPUs (AMD EPYC).", "single points in VASP, with any trials of other spin states, by r²SCAN+rVV10, rev-vdW-DF2, RPBE+D3(0), 3 runs (72 to 73 atoms): 446 to 1,054 s each on 16 vCPUs (AMD EPYC).", "single points in VASP, with any trials of other spin states, by r²SCAN+rVV10, HSE06+D3(BJ), 3 runs (72 to 73 atoms): 495 to 751 s each on 32 vCPUs (AMD EPYC, Intel Xeon).", "single points in VASP, with any trials of other spin states, by r²SCAN+rVV10 (72 atoms): 117 s on 16 vCPUs (AMD EPYC).", "the guest's vibrations by finite differences, in r²SCAN+rVV10, in VASP (73 atoms): 1,302 s on 16 vCPUs (Intel Xeon).", "single points in VASP, with any trials of other spin states, by r²SCAN+rVV10, rev-vdW-DF2, RPBE+D3(0) (1 atoms): 561 s on 8 vCPUs (AMD EPYC).", "single points in VASP, with any trials of other spin states, by r²SCAN+rVV10, HSE06+D3(BJ) (1 atoms): 207 s on 8 vCPUs (AMD EPYC).", "single points in VASP, with any trials of other spin states, by r²SCAN+rVV10 (1 atoms): 112 s on 8 vCPUs (AMD EPYC)."]}